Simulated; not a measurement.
{"formula": "AgBiSnSe3", "space_group": "P2_1/m", "property": "band gap", "method": {"name": "HSE06, without phonons or spin–orbit coupling, but for the values that name the coupling", "program": "dft", "known_error": "In our tests on 56 compounds of Tl, Pb or Bi, HSE06 without spin–orbit coupling missed the measured gap by 0.5 eV on average, and was usually too wide."}, "notes": ["HSE06's band edges were sought on its k-mesh, at points where the ground state's bands lie at or near their edges, and where its own levels pointed to a narrower gap. So a place that symmetry doesn't fix is usually taken from those bands, and is only rough.", "The change that spin–orbit coupling makes to the gap is from HSE06 made self-consistent with it.", "In our tests on 16 gaps under 4 eV, HSE06 with the coupling was 0.2 eV narrower than measured on average, and it can be 1 eV narrower in an ionic crystal.", "Coordinates of k are in the reciprocal axes of the conventional cell.", "The remaining notes are on the crystal's structure and ground state.", "The ground state's two gaps alone don't show whether spin–orbit coupling has inverted the bands."], "values": {"band_gap_eV": 1.25, "gap_type": "indirect", "valence_top_at": "near k = (0.07, 0.07, −0.31)", "conduction_bottom_at": "near k = (0.22, 0.4, 0.35)", "least_direct_gap_eV": 1.39, "least_direct_gap_at": "near k = (0.02, 0.09, −0.48)", "band_gap_with_spin_orbit_eV": 0.91, "least_direct_gap_with_spin_orbit_eV": 1.02}, "structure": {"cell": {"a": 8.428, "b": 4.086, "c": 9.283, "beta": 100.88}, "sites": [["Ag", "2e", 0.0748, 0.25, 0.0917], ["Bi", "2e", 0.6856, 0.25, 0.6406], ["Sn", "2e", 0.2135, 0.25, 0.7761], ["Se", "2e", 0.0866, 0.25, 0.3781], ["Se", "2e", 0.5778, 0.25, 0.3339], ["Se", "2e", 0.7378, 0.25, 0.9915]], "relaxed_in": "r²SCAN+rVV10", "starting_structure": "a calculated one from the Alexandria database"}, "ground_state": {"method": "r²SCAN+rVV10", "program": "dft", "energy_above_hull_meV_per_atom": 74, "band_gap_eV": 0.98, "band_gap_with_spin_orbit_eV": 0.71, "magnetic_order": "none"}, "run_times": {"this_property": ["HSE06 single point with band energies, 3 runs (12 atoms): from 24 s (18 k-points, bands at 11 k-points) to 40 s (48 k-points, bands at 10 k-points) on 16 vCPUs (AMD EPYC), summing to 91 s.", "HSE06+SOC single point with band energies (12 atoms, 30 k-points, bands at 5 k-points): 2.4 min on 32 vCPUs (AMD EPYC).", "Together these used 99 vCPU-minutes."]}}